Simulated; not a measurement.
{"formula": "ZnV2O6", "space_group": "P-31m", "property": "band gap under pressure", "method": {"name": "r²SCAN, from cells of slightly less and more volume with the shape and atoms relaxed, at 0 K", "program": "dft", "known_error": "In our tests of r²SCAN on nine mostly stiff crystals without moments, the gap's dE/d ln V was on average 1.0 eV from the measured one and its dE/dP 7 meV per GPa, though a soft crystal's error per GPa can be many times that."}, "notes": ["The remaining notes are on the crystal's structure and ground state.", "The gap in r²SCAN is typically 20 to 30% too narrow, by our tests."], "caution": "Some of these results are doubtful; see the notes after them.", "structure": {"cell": {"a": 4.834, "c": 4.436}, "sites": [["Zn", "1a", 0, 0, 0], ["V", "2d", "1/3", "2/3", 0.5], ["O", "6k", 0.3564, 0, 0.2703]], "relaxed_in": "r²SCAN", "starting_structure": "a calculated one from the Open Quantum Materials Database"}, "values": {"gap_slope_with_pressure_meV_per_GPa": -5.2, "gap_slope_with_log_volume_eV": 0.81, "least_direct_gap_slope_with_log_volume_eV": 1.62, "hydrostatic_bulk_modulus_GPa": 156}, "measured": ["Measured on ZnV2O6 (monoclinic ambient phase, C2/m): bulk modulus 129 GPa (300 K, high-pressure synchrotron powder XRD)."], "ground_state": {"method": "r²SCAN", "program": "dft", "energy_above_hull_meV_per_atom": 99, "band_gap_eV": 1.76, "magnetic_order": "none"}, "notes_on_the_results": {"notes": ["With 2% less and more volume (steps of 0.02 in ln V), and the shape and atoms relaxed, the pressure changes by +3.29 and −2.95 GPa, which is a bulk modulus of 156 GPa. Each 1% of volume changes a by 0.21% and c by 0.59%.", "The r²SCAN gap changes by −17 meV when squeezed and by +16 meV when stretched, so dE/d ln V is 0.81 eV and dE/dP is −5.2 meV per GPa.", "The least direct gap changes by −33 meV when squeezed and by +32 meV when stretched, so its dE/d ln V is 1.62 eV and its dE/dP is −10.4 meV per GPa.", "A slope of under 1 eV in the volume is within the method's error, so even its sign is unsure.", "The remaining notes are on the crystal's structure and ground state.", "Another structure of this formula, one from the Materials Project in space group C2/m, lies 93 meV per atom below the crystal."]}, "run_times": {"this_property": ["r²SCAN relaxation in a fixed cell, 5 runs (9 atoms, 576 k-points): from 7 s to 26 s (both of those: 3 steps) on 16 vCPUs (Intel Xeon), summing to 59 s.", "r²SCAN single point with band energies, 3 runs (9 atoms, bands at 50 k-points): from 8 s (150 k-points) to 8 s (5×5×5 k-mesh) on 4 vCPUs (Intel Xeon), summing to 24 s.", "Together these used 17 vCPU-minutes."]}}